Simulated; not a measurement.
{"formula": "Sr2MgAg2", "space_group": "P4/mbm", "property": "optical response and colour of a metal", "method": {"name": "r²SCAN", "program": "dft", "known_error": "In our tests on 21 metals, its reflectance near 633 nm missed the measured one by 4 percentage points in the median, but by 19 to 28 in copper, TiN and AuAl₂, and in an earlier test by 38 in VN."}, "notes": ["The spectrum is that of independent particles, without local fields or spin–orbit coupling. The free electrons' damping isn't calculated, but taken as 0.1 eV. The transitions between bands are smeared by 0.1 eV, and their lifetimes, which would smooth peaks and dips, are left out.", "A reflectance is a flat surface's at normal incidence, and the colour is that of its mirror reflection in daylight. They and ε are means over polarisations. The film is free-standing and has that mean ε, and the sunlight is AM1.5G. The sphere is far smaller than the wavelength, and a value for a range is a mean over photon energy.", "r²SCAN puts the filled d bands of Ag too high, so any transitions from them begin too low, in a true metal by some tenths of an eV.", "The lowest plasmon is taken as the first energy at which ε₁ rises through zero with an ε₂ under 2, or under 5 if that zero is sharp. The strongest peak of energy loss can lie far higher."], "values": {"unscreened_plasma_energy_of_free_electrons_eV": 4.28, "least_unscreened_plasma_energy_over_polarisations_eV": 3.9, "polarisation_of_plasmon_and_onset": "across c", "lowest_plasmon_eV": 4.69, "interband_onset_eV": null, "width_of_clear_window_above_plasmon_eV": 0.0, "reflectance_percent": {"450 nm": 58, "550 nm": 71, "633 nm": 76, "650 nm": 76}, "permittivity_at_633_nm": {"ε1": -12, "ε2": 7.2}, "interband_ε2": {"0.5 eV": 58, "0.75 eV": 38, "1 eV": 36, "1.25 eV": 23, "1.5 eV": 16, "2 eV": 6.4, "3 eV": 4.1, "5 eV": 2.1}, "plasmonic_quality_−ε1/ε2_at_633_nm": 1.7, "colour_CIELAB": {"L*": 87, "a*": 1, "b*": 11, "C*": 11}, "sunlight_absorbed_by_an_opaque_piece_percent": 28, "daylight_through_a_10_nm_film_percent": 52, "width_of_hyperbolic_range_eV": 0.0, "absorption_of_a_small_sphere_in_water_um2_per_um3": {"400 to 700 nm": 41, "700 to 1350 nm": 4.7}, "mean_interband_ε2_from_800_to_2500_nm": 33}, "structure": {"cell": {"a": 8.141, "c": 4.491}, "sites": [["Sr", "4g", 0.1757, 0.6757, 0], ["Mg", "2b", 0, 0, 0.5], ["Ag", "4h", 0.376, 0.876, 0.5]], "relaxed_in": "r²SCAN", "starting_structure": "a calculated one from the Alexandria database"}, "ground_state": {"method": "r²SCAN", "program": "dft", "energy_above_hull_meV_per_atom": 30, "magnetic_order": "none"}, "notes_on_the_results": {"notes": ["The free electrons' plasma energy is 4.28 eV (4.5 across c and 3.9 along c). The plasmon is given for light polarised across c, where the crystal conducts best. With the transitions between bands, the lowest plasmon lies at 4.69 eV, where that polarisation's ε₁ rises through zero and ε₂, with the free electrons' part, is 1.4. By axis, the lowest plasmons are: 4.69 eV across c and none under 8 eV (a zero at 4.65 eV is too damped) along c.", "Up to 8 eV, the mean ε₂ of the transitions between bands has a local peak of 3.0 at 5.4 eV. For light polarised across c, the ε₂ of the transitions between bands is already over 1 at 0.3 eV, the lowest energy that is looked at, so no onset is given. It is over 1 at the plasmon, so no clear window, in which it would stay under 1, opens there.", "At 633 nm, by axis, ε is −15 + 7.6i across c and −7.5 + 6.3i along c. Depending on the polarisation, it reflects 80% across c and 67% along c, a contrast of 13 points.", "Between 0.5 and 5 eV, a small sphere of it in water absorbs with its most prominent peak at 3.80 eV, where its cross-section for each volume is 151 μm² per μm³ and ε is −2.7 + 2.0i for the polarisation that absorbs most. The sphere's plasmon needs ε₁ near −3.5 and a small ε₂.", "The remaining notes are on the crystal's structure and ground state.", "Another structure of this formula, one from Alexandria in space group C2/m, lies 15 meV per atom below the crystal."]}, "run_times": {"this_property": ["r²SCAN single point with independent-particle optics (10 atoms, 192 k-points, 96-point k-mesh for the optics, 171 bands, k·p interpolation between the k-points): 2.5 min on 4 vCPUs (Intel Xeon)."]}}